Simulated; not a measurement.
{"formula": "Mg2Pt9Bi", "space_group": "P4/mmm", "property": "optical response and colour of a metal", "method": {"name": "r²SCAN", "program": "dft", "known_error": "In our tests on 21 metals, its reflectance near 633 nm missed the measured one by 4 percentage points in the median, but by 19 to 28 in copper, TiN and AuAl₂, and in an earlier test by 38 in VN."}, "notes": ["The spectrum is that of independent particles, without local fields or spin–orbit coupling. The free electrons' damping isn't calculated, but taken as 0.1 eV. The transitions between bands are smeared by 0.1 eV, and their lifetimes, which would smooth peaks and dips, are left out.", "A reflectance is a flat surface's at normal incidence, and the colour is that of its mirror reflection in daylight. They and ε are means over polarisations. The film is free-standing and has that mean ε, and the sunlight is AM1.5G. The sphere is far smaller than the wavelength, and a value for a range is a mean over photon energy.", "The lowest plasmon is taken as the first energy at which ε₁ rises through zero with an ε₂ under 2, or under 5 if that zero is sharp. The strongest peak of energy loss can lie far higher. Over 8 eV ε₁ often grazes zero, so the plasmon can be many eV wide, and another zero could have counted. Its energy hasn't been tested against measurement."], "values": {"unscreened_plasma_energy_of_free_electrons_eV": 3.79, "least_unscreened_plasma_energy_over_polarisations_eV": 2.79, "polarisation_of_plasmon_and_onset": "across c", "lowest_plasmon_eV": 19.21, "interband_onset_eV": null, "reflectance_percent": {"450 nm": 61, "550 nm": 64, "633 nm": 64, "650 nm": 64}, "permittivity_at_633_nm": {"ε1": -2.1, "ε2": 37}, "interband_ε2": {"0.5 eV": 74, "0.75 eV": 34, "1 eV": 34, "1.25 eV": 41, "1.5 eV": 41, "2 eV": 36, "3 eV": 19, "5 eV": 6.3}, "plasmonic_quality_−ε1/ε2_at_633_nm": 0.06, "colour_CIELAB": {"L*": 84, "a*": 0, "b*": 3, "C*": 3}, "sunlight_absorbed_by_an_opaque_piece_percent": 37, "daylight_through_a_10_nm_film_percent": 13, "width_of_hyperbolic_range_eV": 0.0, "absorption_of_a_small_sphere_in_water_um2_per_um3": {"400 to 700 nm": 11, "700 to 1350 nm": 3.3}, "mean_interband_ε2_from_800_to_2500_nm": 41}, "structure": {"cell": {"a": 3.976, "c": 12.106}, "sites": [["Mg", "2g", 0, 0, 0.3423], ["Pt", "1c", 0.5, 0.5, 0], ["Pt", "2e", 0, 0.5, 0.5], ["Pt", "2h", 0.5, 0.5, 0.3401], ["Pt", "4i", 0, 0.5, 0.1815], ["Bi", "1a", 0, 0, 0]], "relaxed_in": "r²SCAN", "starting_structure": "a calculated one from the Alexandria database"}, "ground_state": {"method": "r²SCAN", "program": "dft", "energy_above_hull_meV_per_atom": 28, "magnetic_order": "none"}, "notes_on_the_results": {"notes": ["The free electrons' plasma energy is 3.79 eV (4.2 across c and 2.8 along c). The plasmon is given for light polarised across c, where the crystal conducts best. That polarisation's ε₁ first rises through zero at 0.82 eV, but with an ε₂ of 33 that is too damped to count as a plasmon. The lowest zero that is sharp, or has little loss, is the plasmon at 19.21 eV.", "Up to 8 eV, the mean ε₂ of the transitions between bands has a local peak of 43 at 1.4 eV. For light polarised across c, the ε₂ of the transitions between bands is already over 1 at 0.3 eV, the lowest energy that is looked at, so no onset is given. A clear window, in which it stays under 1 just above the plasmon, is looked for only where the plasmon lies under 5 eV.", "At 633 nm, depending on the polarisation, it reflects 63% across c and 66% along c, a contrast of 3 points.", "The absorption of a small sphere of it in water has no strong, clear peak between 0.5 and 5 eV, but rises to 81 μm² per μm³ by 5 eV. The sphere's plasmon needs ε₁ near −3.5 and a small ε₂.", "From 1.85 eV to 1.95 eV, ε₁ is negative for one polarisation and positive for another. But to count as hyperbolic it has to be larger in size than ε₂ in both, and no such range is 0.05 eV wide. Within that stretch it comes nearest at 1.87 eV, where ε is 1.2 + 37i across c and −1.5 + 40i along c."]}, "run_times": {"this_property": ["r²SCAN single point with independent-particle optics (12 atoms, 324 k-points, 162-point k-mesh for the optics, 203 bands, k·p interpolation between the k-points): 3.2 min on 4 vCPUs (AMD EPYC)."]}}